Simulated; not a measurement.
{"material": "amorphous Y₀.₆Ti₀.₄O₁.₇ on SiGe", "family": "amorphous insulators on silicon, germanium and other cubic channels", "design": {"channel": "SiGe", "host": "Y", "guest": "Ti", "share": 0.4, "nitrogen": 0}, "what": "one periodic stack of amorphous Y₀.₆Ti₀.₄O₁.₇ and SiGe(001), with two interfaces", "formula": "Ti17Y26Ge44O89Si44", "method": "A stack is periodic, with two abrupt interfaces on SiGe(001), and has no native oxide, interlayer, hydrogen or fixed charge. The insulator has just enough extra anions to take the electrons of the faces' cut bonds. The channel is an unstrained, ordered cell of eight atoms, and not a random alloy. The insulator was melted and quenched between the faces by the learned potential PET-MAD, with every mass set to 25 u, under restraints that keep the channel whole, its back bonds free of anions, the anions apart and the film unpolarised. Then r²SCAN relaxed it for up to about eight steps at one k-point, with the channel's inner planes held, and lined up the two sides by the potentials at their atoms. The insulator's edges are medians over 6 cells of the glass alone, which PET-MAD quenched and r²SCAN relaxed. They are from PBE0 with 1/ε∞ of exact exchange, in one snapshot of PET-MAD's zero-point and 300 K vibrations. The channel's edges are HSE06's at r²SCAN's lattice, with the valence edge raised as spin–orbit coupling raises r²SCAN's. The code is our DFT code, but for the channel's lattice and spin–orbit shift and the glass's ε∞, which are VASP's.", "check_against_measurements": {"summary": "This method failed its check, against internal photoemission from one group on 12 channels and photoemission from seven groups on silicon. Between channels, a change in the insulator's conduction edge over the channel's valence edge was 0.68 eV off (root mean square), where 0.5 was allowed and predicting no change gives 0.70. A change of insulator was 0.69 eV off for electrons, against 0.64, and 0.87 for holes, against 0.92. Without silica, both were about twice as far off as predicting no change. Against internal photoemission, the conduction edges of insulators other than silica lay 0.5 eV too low on silicon, on average, and 0.5 eV too high on germanium. Barriers for holes were 0.7 eV too high on average, and Al₂O₃'s and HfO₂'s on silicon 0.9 to 2.3 eV too high. Nine of the alloy channels weren't compared, SiGe among them. The channel's gap, which the barrier for electrons subtracts, is unchecked, as are the density, the permittivity and the bonds.", "properties": {}}, "caveats": ["The potential feels no long-range field, and it sets where the ions near the interface end up, and so the interface's dipole. Melting eight pairs again in r²SCAN moved their mean barriers by up to 0.7 eV, and the standard errors leave that out.", "A stack has a gap if r²SCAN gives it over 0.3 eV at its one k-point. The others are averaged in, and the mean is unsound if they are the majority.", "By our own rule, a cell is partly crystallised if its cations' strongest Bragg peak is over half a perfect crystal's. Glassy ones have 0.15 to 0.4 of it, and some lie between.", "The hybrid's gaps of these glasses can miss those of real films by about 2 eV either way. Silica's is 9.9 eV against a measured 8.9 (Afanas'ev and Stesmans, 2000)."], "this_stack": {"electron_barrier_ev": 1.043, "hole_barrier_ev": 3.548, "r2scan_gap_at_one_k_point_ev": 0.734}, "mean_of_all_stacks": {"electron_barrier_ev": 1.374, "hole_barrier_ev": 3.218, "percent_with_a_gap": 100.0}, "partly_crystallised": false, "strongest_bragg_peak_of_the_cations": 0.383, "mean_atom_of_the_channel_faces": {"bonds_to_insulator_anions": 2.125, "bonds_to_insulator_cations": 0.0, "bonds_along_the_face": 0.0, "share_with_under_four_bonds": 0.0}, "largest_force_left_ev_angstrom": 0.168, "quench_ps": 13.8, "structure_from_learned_potential": {"lattice_angstrom": [[11.106, 0.0, 0.0], [0.0, 11.106, 0.0], [0.0, 0.0, 30.266]], "sites_fractional": [["Si", 0.0357, 0.0497, 0.4841], ["Ge", 0.2294, 0.2644, 0.4538], ["Si", 0.0404, 0.539, 0.4587], ["Ge", 0.2489, 0.769, 0.4536], ["Si", 0.5238, 0.0347, 0.4604], ["Ge", 0.7336, 0.2388, 0.4558], ["Si", 0.5398, 0.5367, 0.4603], ["Ge", 0.7473, 0.7557, 0.4568], ["Si", 0.1113, 0.389, 0.4086], ["Ge", 0.3791, 0.1354, 0.4146], ["Si", 0.1117, 0.9021, 0.415], ["Ge", 0.3918, 0.6365, 0.4142], ["Si", 0.6245, 0.3866, 0.4129], ["Ge", 0.8923, 0.1155, 0.4188], ["Si", 0.6252, 0.8932, 0.4131], ["Ge", 0.8889, 0.6349, 0.4143], ["Si", 0.9985, 0.2491, 0.3676], ["Ge", 0.2502, 0.0063, 0.3681], ["Si", 0.0106, 0.7601, 0.3676], ["Ge", 0.2551, 0.5074, 0.3678], ["Si", 0.5044, 0.2562, 0.3677], ["Ge", 0.7569, 0.0068, 0.3676], ["Si", 0.5112, 0.7587, 0.3672], ["Ge", 0.7556, 0.5075, 0.3681], ["Si", 0.1223, 0.125, 0.3211], ["Ge", 0.3778, 0.375, 0.3211], ["Si", 0.1223, 0.625, 0.3211], ["Ge", 0.3778, 0.875, 0.3211], ["Si", 0.6223, 0.125, 0.3211], ["Ge", 0.8778, 0.375, 0.3211], ["Si", 0.6223, 0.625, 0.3211], ["Ge", 0.8778, 0.875, 0.3211], ["Si", 0.0027, 0.0, 0.2752], ["Ge", 0.2472, 0.25, 0.2752], ["Si", 0.0027, 0.5, 0.2752], ["Ge", 0.2472, 0.75, 0.2752], ["Si", 0.5027, 0.0, 0.2752], ["Ge", 0.7472, 0.25, 0.2752], ["Si", 0.5027, 0.5, 0.2752], ["Ge", 0.7472, 0.75, 0.2752], ["Si", 0.1223, 0.375, 0.2293], ["Ge", 0.3778, 0.125, 0.2293], ["Si", 0.1223, 0.875, 0.2293], ["Ge", 0.3778, 0.625, 0.2293], ["Si", 0.6223, 0.375, 0.2293], ["Ge", 0.8778, 0.125, 0.2293], ["Si", 0.6223, 0.875, 0.2293], ["Ge", 0.8778, 0.625, 0.2293], ["Si", 0.0027, 0.25, 0.1835], ["Ge", 0.2472, 0.0, 0.1835], ["Si", 0.0027, 0.75, 0.1835], ["Ge", 0.2472, 0.5, 0.1835], ["Si", 0.5027, 0.25, 0.1835], ["Ge", 0.7472, 0.0, 0.1835], ["Si", 0.5027, 0.75, 0.1835], ["Ge", 0.7472, 0.5, 0.1835], ["Si", 0.1223, 0.125, 0.1376], ["Ge", 0.3778, 0.375, 0.1376], ["Si", 0.1223, 0.625, 0.1376], ["Ge", 0.3778, 0.875, 0.1376], ["Si", 0.6223, 0.125, 0.1376], ["Ge", 0.8778, 0.375, 0.1376], ["Si", 0.6223, 0.625, 0.1376], ["Ge", 0.8778, 0.875, 0.1376], ["Si", 0.0033, 0.9992, 0.0902], ["Ge", 0.2586, 0.2318, 0.0909], ["Si", 0.0053, 0.5003, 0.0948], ["Ge", 0.2491, 0.74, 0.0895], ["Si", 0.5008, 0.0017, 0.0905], ["Ge", 0.745, 0.2413, 0.0859], ["Si", 0.5094, 0.4935, 0.0898], ["Ge", 0.7444, 0.7483, 0.0908], ["Si", 0.1197, 0.3624, 0.0551], ["Ge", 0.3911, 0.1197, 0.0359], ["Si", 0.1119, 0.8621, 0.0454], ["Ge", 0.3861, 0.6114, 0.0425], ["Si", 0.6108, 0.364, 0.0373], ["Ge", 0.8793, 0.1118, 0.0382], ["Si", 0.6159, 0.8737, 0.0444], ["Ge", 0.8824, 0.6206, 0.0491], ["Si", 0.0019, 0.2623, 0.0029], ["Ge", 0.2613, 0.9452, 0.9957], ["Si", 0.9723, 0.7575, 0.998], ["Ge", 0.2522, 0.459, 0.0047], ["Si", 0.4798, 0.3182, 0.9738], ["Ge", 0.7587, 0.9638, 0.9904], ["Si", 0.4901, 0.7573, 0.9972], ["Ge", 0.7836, 0.4728, 0.0022], ["O", 0.7909, 0.3029, 0.5054], ["O", 0.0744, 0.1525, 0.6467], ["Y", 0.4067, 0.7725, 0.7013], ["Y", 0.2348, 0.5829, 0.534], ["O", 0.5543, 0.791, 0.8101], ["O", 0.006, 0.3272, 0.5698], ["O", 0.6278, 0.7502, 0.5579], ["O", 0.6035, 0.725, 0.7212], ["Y", 0.6199, 0.1279, 0.8946], ["O", 0.5812, 0.5388, 0.6138], ["O", 0.3138, 0.3728, 0.8791], ["O", 0.459, 0.0572, 0.8443], ["Ti", 0.9942, 0.4778, 0.6805], ["O", 0.1873, 0.8038, 0.8591], ["Y", 0.024, 0.2158, 0.7255], ["O", 0.1391, 0.152, 0.481], ["O", 0.6856, 0.029, 0.8315], ["O", 0.0401, 0.6861, 0.9586], ["O", 0.6371, 0.6401, 0.4769], ["O", 0.2249, 0.8178, 0.6744], ["O", 0.5252, 0.3765, 0.8408], ["O", 0.9098, 0.8189, 0.6861], ["O", 0.5458, 0.2944, 0.5974], ["O", 0.1272, 0.3675, 0.6906], ["O", 0.3635, 0.8172, 0.9787], ["Y", 0.9267, 0.2544, 0.8445], ["O", 0.7601, 0.9445, 0.5974], ["Y", 0.1658, 0.3083, 0.6181], ["O", 0.3293, 0.3234, 0.9787], ["O", 0.8403, 0.205, 0.6872], ["O", 0.5739, 0.1606, 0.6734], ["Ti", 0.6805, 0.7032, 0.7706], ["O", 0.3074, 0.8501, 0.7635], ["O", 0.8005, 0.5518, 0.9507], ["O", 0.0269, 0.5141, 0.5108], ["O", 0.4323, 0.9696, 0.6799], ["O", 0.3526, 0.5846, 0.6706], ["O", 0.1003, 0.585, 0.8782], ["Y", 0.5009, 0.4237, 0.7706], ["Ti", 0.4263, 0.1212, 0.7152], ["O", 0.8601, 0.7093, 0.602], ["Ti", 0.5968, 0.9628, 0.6527], ["O", 0.16, 0.6279, 0.4624], ["O", 0.472, 0.9597, 0.5007], ["Ti", 0.1844, 0.9583, 0.7651], ["O", 0.1844, 0.489, 0.9523], ["O", 0.5487, 0.0098, 0.7523], ["O", 0.7372, 0.2813, 0.8798], ["Y", 0.4469, 0.8625, 0.5604], ["O", 0.2506, 0.1567, 0.8931], ["Ti", 0.4583, 0.171, 0.6204], ["O", 0.63, 0.5489, 0.8805], ["O", 0.7966, 0.8253, 0.7729], ["Y", 0.8914, 0.0511, 0.6391], ["O", 0.7354, 0.9843, 0.686], ["Ti", 0.4669, 0.4782, 0.8868], ["O", 0.2009, 0.0424, 0.8148], ["O", 0.0713, 0.3359, 0.89], ["Y", 0.9853, 0.4973, 0.9256], ["Y", 0.7459, 0.6867, 0.6674], ["O", 0.2769, 0.9301, 0.5866], ["O", 0.9091, 0.3667, 0.9822], ["Y", 0.9362, 0.5291, 0.5749], ["O", 0.9247, 0.3973, 0.7304], ["Y", 0.0683, 0.7355, 0.6478], ["Y", 0.2186, 0.7016, 0.9224], ["Y", 0.1683, 0.435, 0.8334], ["O", 0.2828, 0.776, 0.5121], ["Ti", 0.2096, 0.2895, 0.9225], ["O", 0.062, 0.6056, 0.7051], ["O", 0.7099, 0.9937, 0.9359], ["Y", 0.0294, 0.7018, 0.8288], ["Ti", 0.4129, 0.5477, 0.6174], ["O", 0.0741, 0.5078, 0.6252], ["Ti", 0.7148, 0.4263, 0.8498], ["O", 0.6022, 0.1529, 0.4783], ["O", 0.2796, 0.3674, 0.4957], ["O", 0.0676, 0.2848, 0.7963], ["O", 0.0305, 0.8685, 0.784], ["O", 0.8647, 0.7676, 0.8656], ["Ti", 0.5504, 0.9613, 0.8082], ["O", 0.0831, 0.9312, 0.5107], ["O", 0.3044, 0.3798, 0.7813], ["Y", 0.142, 0.9963, 0.8826], ["O", 0.7498, 0.5188, 0.5499], ["O", 0.3408, 0.1935, 0.6661], ["Ti", 0.6122, 0.5832, 0.5534], ["O", 0.8568, 0.8315, 0.9758], ["O", 0.065, 0.0003, 0.7166], ["O", 0.051, 0.9177, 0.6096], ["O", 0.5727, 0.8051, 0.6442], ["O", 0.8189, 0.8121, 0.5053], ["O", 0.4832, 0.2259, 0.7577], ["Y", 0.7274, 0.7002, 0.9152], ["Ti", 0.1436, 0.8664, 0.5614], ["Y", 0.8548, 0.941, 0.833], ["O", 0.2754, 0.0886, 0.7383], ["O", 0.1851, 0.9147, 0.9448], ["O", 0.6683, 0.5371, 0.7932], ["O", 0.0999, 0.2213, 0.9661], ["Ti", 0.9206, 0.9097, 0.7373], ["O", 0.7998, 0.6107, 0.7324], ["Ti", 0.7766, 0.4475, 0.7497], ["O", 0.523, 0.0257, 0.5999], ["Y", 0.7045, 0.1458, 0.7368], ["O", 0.397, 0.6625, 0.5763], ["O", 0.8054, 0.1997, 0.5977], ["Y", 0.4261, 0.3099, 0.5367], ["Y", 0.3462, 0.712, 0.8141], ["O", 0.4985, 0.4415, 0.9443], ["O", 0.7666, 0.3234, 0.7938], ["O", 0.9355, 0.0974, 0.5201], ["O", 0.6559, 0.3885, 0.7153], ["Y", 0.3328, 0.1969, 0.8192], ["O", 0.5741, 0.7222, 0.9566], ["O", 0.1157, 0.7024, 0.5731], ["Y", 0.214, 0.0072, 0.6539], ["O", 0.8731, 0.4708, 0.8571], ["O", 0.9648, 0.069, 0.8665], ["O", 0.8719, 0.0584, 0.764], ["Ti", 0.8871, 0.2338, 0.5477], ["O", 0.3743, 0.6138, 0.8779], ["Y", 0.2356, 0.5163, 0.7309], ["Ti", 0.781, 0.8148, 0.5651], ["O", 0.3286, 0.195, 0.5817], ["O", 0.4054, 0.603, 0.7575], ["O", 0.5161, 0.2032, 0.9458], ["O", 0.8401, 0.4894, 0.6481], ["O", 0.3183, 0.4409, 0.5851], ["O", 0.1727, 0.6024, 0.7924], ["Y", 0.7099, 0.3246, 0.6447], ["O", 0.5042, 0.4915, 0.5118]]}, "structure_after_r2scan": {"lattice_angstrom": [[11.106, 0.0, 0.0], [0.0, 11.106, 0.0], [0.0, 0.0, 30.266]], "sites_fractional": [["Si", 0.0215, 0.0542, 0.4821], ["Ge", 0.2223, 0.2625, 0.4549], ["Si", 0.0327, 0.5378, 0.456], ["Ge", 0.2399, 0.765, 0.4504], ["Si", 0.5168, 0.0382, 0.4594], ["Ge", 0.7234, 0.2433, 0.4545], ["Si", 0.5323, 0.5356, 0.4597], ["Ge", 0.7404, 0.7554, 0.4619], ["Si", 0.1087, 0.3858, 0.4083], ["Ge", 0.3732, 0.1377, 0.4141], ["Si", 0.1068, 0.9024, 0.4141], ["Ge", 0.3882, 0.6381, 0.4136], ["Si", 0.6179, 0.3877, 0.4117], ["Ge", 0.8842, 0.1212, 0.4205], ["Si", 0.623, 0.8921, 0.4156], ["Ge", 0.8817, 0.6414, 0.4153], ["Si", 0.9964, 0.2471, 0.3673], ["Ge", 0.2482, 0.0035, 0.3674], ["Si", 0.0092, 0.7592, 0.3672], ["Ge", 0.2534, 0.5051, 0.3675], ["Si", 0.5011, 0.2548, 0.3668], ["Ge", 0.7559, 0.0035, 0.3687], ["Si", 0.5114, 0.7588, 0.3671], ["Ge", 0.7539, 0.5082, 0.3682], ["Si", 0.1223, 0.125, 0.3211], ["Ge", 0.3778, 0.375, 0.3211], ["Si", 0.1223, 0.625, 0.3211], ["Ge", 0.3778, 0.875, 0.3211], ["Si", 0.6223, 0.125, 0.3211], ["Ge", 0.8778, 0.375, 0.3211], ["Si", 0.6223, 0.625, 0.3211], ["Ge", 0.8778, 0.875, 0.3211], ["Si", 0.0027, 0.0, 0.2752], ["Ge", 0.2472, 0.25, 0.2752], ["Si", 0.0027, 0.5, 0.2752], ["Ge", 0.2472, 0.75, 0.2752], ["Si", 0.5027, 0.0, 0.2752], ["Ge", 0.7472, 0.25, 0.2752], ["Si", 0.5027, 0.5, 0.2752], ["Ge", 0.7472, 0.75, 0.2752], ["Si", 0.1223, 0.375, 0.2293], ["Ge", 0.3778, 0.125, 0.2293], ["Si", 0.1223, 0.875, 0.2293], ["Ge", 0.3778, 0.625, 0.2293], ["Si", 0.6223, 0.375, 0.2293], ["Ge", 0.8778, 0.125, 0.2293], ["Si", 0.6223, 0.875, 0.2293], ["Ge", 0.8778, 0.625, 0.2293], ["Si", 0.0027, 0.25, 0.1835], ["Ge", 0.2472, 0.0, 0.1835], ["Si", 0.0027, 0.75, 0.1835], ["Ge", 0.2472, 0.5, 0.1835], ["Si", 0.5027, 0.25, 0.1835], ["Ge", 0.7472, 0.0, 0.1835], ["Si", 0.5027, 0.75, 0.1835], ["Ge", 0.7472, 0.5, 0.1835], ["Si", 0.1223, 0.125, 0.1376], ["Ge", 0.3778, 0.375, 0.1376], ["Si", 0.1223, 0.625, 0.1376], ["Ge", 0.3778, 0.875, 0.1376], ["Si", 0.6223, 0.125, 0.1376], ["Ge", 0.8778, 0.375, 0.1376], ["Si", 0.6223, 0.625, 0.1376], ["Ge", 0.8778, 0.875, 0.1376], ["Si", 0.0043, 0.9994, 0.0914], ["Ge", 0.2581, 0.2331, 0.0912], ["Si", 0.004, 0.5011, 0.0953], ["Ge", 0.2479, 0.7419, 0.0895], ["Si", 0.4963, 0.005, 0.0911], ["Ge", 0.744, 0.244, 0.0871], ["Si", 0.5086, 0.4949, 0.0901], ["Ge", 0.7439, 0.7488, 0.0918], ["Si", 0.1202, 0.365, 0.0559], ["Ge", 0.3926, 0.1279, 0.0349], ["Si", 0.1125, 0.8662, 0.0449], ["Ge", 0.3859, 0.6145, 0.0429], ["Si", 0.6097, 0.3651, 0.0371], ["Ge", 0.8827, 0.1172, 0.0416], ["Si", 0.6117, 0.8745, 0.0477], ["Ge", 0.883, 0.623, 0.0494], ["Si", 0.0036, 0.2649, 0.004], ["Ge", 0.2602, 0.9536, 0.9956], ["Si", 0.9671, 0.7651, 0.9993], ["Ge", 0.2485, 0.4684, 0.0069], ["Si", 0.4701, 0.3238, 0.9752], ["Ge", 0.7571, 0.9714, 0.9998], ["Si", 0.4874, 0.7637, 0.9983], ["Ge", 0.7829, 0.4746, 0.0036], ["O", 0.7798, 0.3133, 0.5034], ["O", 0.072, 0.1498, 0.6356], ["Y", 0.3853, 0.759, 0.7067], ["Y", 0.2232, 0.5776, 0.531], ["O", 0.5264, 0.7896, 0.8033], ["O", 0.9961, 0.3405, 0.5679], ["O", 0.597, 0.7434, 0.5565], ["O", 0.5868, 0.7023, 0.7167], ["Y", 0.6378, 0.1433, 0.9026], ["O", 0.556, 0.5325, 0.6115], ["O", 0.3065, 0.3922, 0.8899], ["O", 0.4131, 0.0326, 0.8312], ["Ti", 0.9876, 0.4667, 0.6801], ["O", 0.1687, 0.8086, 0.8583], ["Y", 0.0034, 0.2116, 0.7315], ["O", 0.1377, 0.1441, 0.4813], ["O", 0.6617, 0.0145, 0.8451], ["O", 0.0239, 0.7054, 0.9552], ["O", 0.6355, 0.6306, 0.4783], ["O", 0.2168, 0.8195, 0.6721], ["O", 0.5194, 0.3925, 0.8455], ["O", 0.9024, 0.7953, 0.6884], ["O", 0.5417, 0.2837, 0.5949], ["O", 0.1148, 0.3546, 0.6894], ["O", 0.3602, 0.823, 0.9798], ["Y", 0.9206, 0.2633, 0.8463], ["O", 0.7512, 0.9615, 0.598], ["Y", 0.1528, 0.3124, 0.6126], ["O", 0.3189, 0.3324, 0.9791], ["O", 0.8384, 0.213, 0.6848], ["O", 0.5773, 0.1495, 0.6703], ["Ti", 0.6581, 0.7024, 0.7686], ["O", 0.267, 0.8301, 0.761], ["O", 0.799, 0.5549, 0.952], ["O", 0.0189, 0.5158, 0.5086], ["O", 0.4673, 0.9366, 0.6858], ["O", 0.3328, 0.5761, 0.6728], ["O", 0.0947, 0.5907, 0.8796], ["Y", 0.4899, 0.4195, 0.7745], ["Ti", 0.43, 0.0989, 0.7147], ["O", 0.8474, 0.7108, 0.604], ["Ti", 0.6112, 0.9532, 0.6513], ["O", 0.1555, 0.6222, 0.4598], ["O", 0.4598, 0.9687, 0.5004], ["Ti", 0.1426, 0.9391, 0.7594], ["O", 0.1761, 0.5215, 0.9588], ["O", 0.5628, 0.0241, 0.7553], ["O", 0.7423, 0.3016, 0.884], ["Y", 0.4205, 0.8581, 0.5548], ["O", 0.2323, 0.1667, 0.8824], ["Ti", 0.4562, 0.1563, 0.6176], ["O", 0.6282, 0.563, 0.8841], ["O", 0.7598, 0.8412, 0.7686], ["Y", 0.8918, 0.0661, 0.6347], ["O", 0.7554, 0.9843, 0.6898], ["Ti", 0.4603, 0.4906, 0.8914], ["O", 0.1476, 0.0347, 0.8065], ["O", 0.0643, 0.3445, 0.8926], ["Y", 0.9865, 0.5068, 0.9295], ["Y", 0.7479, 0.6657, 0.6697], ["O", 0.253, 0.9286, 0.5816], ["O", 0.9091, 0.3686, 0.9835], ["Y", 0.9307, 0.5414, 0.5723], ["O", 0.9169, 0.399, 0.734], ["Y", 0.0627, 0.7273, 0.6472], ["Y", 0.2094, 0.714, 0.9238], ["Y", 0.169, 0.4375, 0.8383], ["O", 0.2704, 0.7715, 0.5096], ["Ti", 0.2074, 0.2852, 0.9215], ["O", 0.0535, 0.5953, 0.7047], ["O", 0.7112, 0.0213, 0.9477], ["Y", 0.009, 0.6959, 0.8291], ["Ti", 0.3898, 0.5479, 0.6175], ["O", 0.0643, 0.5094, 0.6251], ["Ti", 0.7085, 0.4447, 0.8525], ["O", 0.5958, 0.1552, 0.4786], ["O", 0.2671, 0.3646, 0.4984], ["O", 0.0686, 0.2838, 0.7982], ["O", 0.9976, 0.8589, 0.7788], ["O", 0.8533, 0.7805, 0.864], ["Ti", 0.5397, 0.9599, 0.809], ["O", 0.0549, 0.9283, 0.5085], ["O", 0.296, 0.3744, 0.7847], ["Y", 0.1251, 0.0, 0.8805], ["O", 0.7404, 0.5135, 0.5549], ["O", 0.3424, 0.1538, 0.6636], ["Ti", 0.6012, 0.5774, 0.5525], ["O", 0.8475, 0.8393, 0.9805], ["O", 0.038, 0.003, 0.7116], ["O", 0.0342, 0.9098, 0.6092], ["O", 0.6285, 0.7993, 0.6378], ["O", 0.7965, 0.8036, 0.5148], ["O", 0.4649, 0.2265, 0.7516], ["Y", 0.731, 0.7115, 0.9188], ["Ti", 0.1174, 0.8619, 0.5584], ["Y", 0.8425, 0.9516, 0.8281], ["O", 0.2781, 0.0657, 0.7376], ["O", 0.1884, 0.9289, 0.9426], ["O", 0.6522, 0.5403, 0.7948], ["O", 0.0971, 0.2208, 0.9658], ["Ti", 0.8768, 0.9105, 0.7288], ["O", 0.7934, 0.6148, 0.7395], ["Ti", 0.7691, 0.4495, 0.7533], ["O", 0.5063, 0.0027, 0.602], ["Y", 0.6991, 0.1643, 0.7362], ["O", 0.3619, 0.669, 0.5811], ["O", 0.7981, 0.2109, 0.596], ["Y", 0.422, 0.3031, 0.5349], ["Y", 0.3259, 0.7161, 0.8157], ["O", 0.4935, 0.4536, 0.949], ["O", 0.7525, 0.325, 0.7961], ["O", 0.9326, 0.1104, 0.5218], ["O", 0.6544, 0.3856, 0.7168], ["Y", 0.2921, 0.1729, 0.8029], ["O", 0.5732, 0.7353, 0.9573], ["O", 0.0946, 0.6968, 0.5701], ["Y", 0.1995, 0.0052, 0.6474], ["O", 0.8677, 0.4918, 0.852], ["O", 0.9449, 0.0772, 0.8674], ["O", 0.8597, 0.0801, 0.7671], ["Ti", 0.8768, 0.2471, 0.5454], ["O", 0.367, 0.6259, 0.8799], ["Y", 0.2214, 0.5056, 0.734], ["Ti", 0.7477, 0.8143, 0.5737], ["O", 0.3258, 0.1904, 0.5806], ["O", 0.3888, 0.5965, 0.7602], ["O", 0.5012, 0.2169, 0.9418], ["O", 0.832, 0.4856, 0.6498], ["O", 0.3062, 0.4376, 0.584], ["O", 0.1581, 0.5951, 0.7941], ["Y", 0.6995, 0.3251, 0.6425], ["O", 0.4914, 0.4901, 0.511]]}, "definitions": "The barrier for holes is the channel's valence edge less the insulator's, and that for electrons is the insulator's conduction edge less the channel's. By our own rule, the glass's valence edge passes over one filled level for every 20 anions, which in oxides usually puts it 0.2 to 0.7 eV under the highest, and with nitrogen can put it further. Its conduction edge passes over up to as many empty levels that are spread over fewer than ten atoms.", "run_times": ["r²SCAN and HSE06 on the channel's crystal in our DFT code (8 atoms): 40 s on 16 vCPUs (AMD EPYC).", "melt, quench and vibrations of the glass with PET-MAD, 6 runs (100 atoms): 2,021 to 2,573 s each on 4 vCPUs (AMD EPYC).", "r²SCAN relaxation of the glass in our DFT code, 6 runs (100 atoms): 117 to 569 s each on 16 vCPUs (AMD EPYC, Intel Xeon).", "levels of the glass in our DFT code, once with HSE06 and twice with dielectric-dependent PBE0, 6 runs (100 atoms): 233 to 410 s each on 16 vCPUs (AMD EPYC, Intel Xeon).", "melt and quench of the insulator on the channel with PET-MAD, 10 runs (220 atoms): 956 to 1,367 s each on 16 vCPUs (AMD EPYC).", "r²SCAN relaxation of the stack in our DFT code, 10 runs (220 atoms): 163 to 294 s each on 16 vCPUs (AMD EPYC, Intel Xeon)."]}